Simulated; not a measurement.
{"material": "amorphous In₅₇Ga₂₄Sn₁₉ oxide", "family": "amorphous oxide semiconductors", "design": {"base": "In", "second": "Sn", "second_percent": 19, "third": "Ga", "third_percent": 24, "fourth": null, "fourth_percent": 0}, "nominal_atomic_percent": {"Ga": 9.25, "In": 21.97, "O": 61.46, "Sn": 7.32}, "method": "One cell of this glass, which learned potentials quenched from the melt and DFT then relaxed. One cell's values scatter about the glass's. Springs kept the hot anions from pairing. So fast a quench leaves more disorder than a real glass has, and the composition may really crystallise or unmix. VASP then calculated the cells in r²SCAN+rVV10 at one k-point, without spin. A cell counts as relaxed if no force is over 0.15 eV/Å. A learned potential proposes how the ions follow a strain or a field, and directions in which it slides are pinned. That can leave one cell's modulus a fifth too high. The moduli are Voigt's averages, an upper bound. Neighbours are counted within 1.32 times the cation's usual distance to its three nearest anions, and their means are over the cations. The mean bond length averages each kind of bond's median. The formation energy is from the elements' crystals and molecules, whose runs had their own cutoff and k-meshes, with no correction. The electrons' responses are plain r²SCAN's. ε∞ is from our DFT code, by perturbation theory on a 3×3×3 mesh, with the cells as VASP had relaxed them. The ions' part of κ is VASP's, with Born charges from a finite field at one k-point. The spectrum is VASP's, of independent electrons on a 3×3×3 mesh, with the empty bands raised by HSE06's shift. Tauc's line is fitted where α is 30,000 to 200,000 per cm, and no gap is given where it ends well below the cells' lowest transitions. The index is at 633 nm, from our DFT code's ε∞, with that spectrum's dispersion.", "check_against_measurements": {"summary": "Against measurements on dense films and bulk glasses of oxides and oxynitrides, this method's mean error, and its root-mean-square error in a change, were: density 1% low and 5% (45 cases); Young's modulus 18% low and 21% (29 cases); index 1% high and 3% (34 cases); dielectric constant κ 3% low and 37% (76 cases); Tauc gap 13% low and 23% (31 cases, and 1 with no value). Over amorphous materials of all sorts, they were 1% high and 2% for 50 bond lengths, and 1% high and 13% for 53 coordination numbers. No formation energy or thermal conductivity was compared. Those cases had ε∞ from VASP's finite field at one k-point, so the index and κ with our DFT code's ε∞ haven't been compared with measurements.", "properties": {"density": {"bar": "met", "least_change_taken_as_resolved": "12%"}, "Young's modulus": {"bar": "missed, with an error in a change of 21% (23% among films), against a bar of 11% and 64% for predicting no change", "least_change_taken_as_resolved": "26%"}, "refractive index": {"bar": "missed, with an error in a change of 4.1% among films, against a bar of 3.5% and 19% for predicting no change", "least_change_taken_as_resolved": "7%"}, "dielectric constant κ": {"bar": "missed, with an error in a change of 37% (45% among films), against a bar of 15% and 90% for predicting no change", "least_change_taken_as_resolved": "57%"}, "mean bond length": {"bar": "missed, with an error in a change of 2.7% among films, against a bar of 2% and 22% for predicting no change", "least_change_taken_as_resolved": "4%"}, "mean coordination number": {"bar": "missed, with an error in a change of 13% (15% among films), against a bar of 10% and 69% for predicting no change", "least_change_taken_as_resolved": "17%"}}}, "atoms_in_the_cell": {"Ga": 9, "In": 21, "O": 59, "Sn": 7}, "density_g_per_cm3": 6.394, "youngs_modulus_gpa": 122.656, "mean_coordination": 5.514, "mean_bond_length_angstrom": 2.092, "formation_energy_ev_per_atom": -1.831, "static_dielectric_constant": 12.879, "refractive_index": 2.101, "bulk_modulus_gpa": 109.905, "shear_modulus_gpa": 46.673, "electronic_dielectric_constant": 4.184, "hse06_gap_between_levels_at_gamma_ev": 2.272, "failures": [], "structure_from_the_learned_potential": {"cubic_cell_side_angstrom": 10.791, "positions_angstrom": {"Ga": [[9.072, 4.501, 0.895], [7.213, 1.634, 0.178], [8.666, 7.038, 6.961], [2.7, 3.057, 6.777], [10.529, 9.349, 2.227], [9.555, 1.674, 5.846], [3.135, 8.235, 4.347], [7.663, 9.369, 0.308], [6.624, 4.493, 3.268]], "In": [[4.464, 10.695, 6.51], [8.383, 4.066, 8.379], [4.009, 0.521, 9.686], [4.091, 3.264, 0.94], [2.376, 8.333, 7.676], [6.231, 5.885, 0.296], [8.684, 1.721, 2.869], [1.262, 5.353, 1.21], [5.477, 10.245, 2.616], [5.543, 3.168, 8.486], [7.769, 7.202, 2.971], [5.581, 5.624, 6.046], [1.708, 0.179, 4.934], [3.641, 5.594, 3.334], [10.298, 7.342, 9.666], [3.032, 8.168, 0.259], [0.047, 4.687, 6.574], [0.93, 3.199, 3.51], [3.346, 5.504, 8.95], [5.539, 8.082, 8.398], [4.946, 2.209, 4.277]], "O": [[2.579, 4.031, 2.475], [3.336, 1.567, 5.652], [7.018, 5.872, 4.428], [10.333, 5.827, 0.2], [9.793, 7.766, 2.958], [8.614, 0.534, 4.584], [2.65, 6.793, 1.723], [9.661, 5.797, 8.074], [4.529, 7.069, 4.46], [2.766, 1.839, 8.342], [10.609, 1.963, 10.062], [6.343, 9.656, 6.935], [1.821, 6.908, 4.407], [3.828, 9.649, 8.392], [8.343, 2.712, 1.085], [0.476, 9.981, 8.986], [9.607, 8.896, 0.381], [6.841, 6.896, 7.245], [6.835, 8.95, 3.639], [1.769, 7.306, 9.487], [3.944, 6.927, 7.432], [7.823, 5.315, 2.013], [1.564, 1.232, 3.182], [1.265, 9.758, 1.008], [0.587, 8.285, 6.681], [4.648, 7.101, 10.107], [0.668, 9.444, 3.901], [4.313, 1.421, 2.416], [6.846, 2.697, 3.485], [9.658, 3.048, 7.081], [4.07, 4.183, 7.308], [2.931, 9.431, 5.804], [2.593, 1.606, 0.234], [3.988, 10.002, 0.61], [5.216, 4.851, 1.928], [6.978, 7.795, 1.052], [9.933, 0.289, 1.817], [5.676, 0.262, 4.751], [4.946, 4.468, 9.991], [6.428, 9.563, 9.622], [7.043, 0.074, 1.409], [5.36, 1.885, 10.637], [1.57, 3.768, 5.445], [8.436, 0.162, 10.098], [9.049, 8.374, 8.339], [10.624, 4.027, 1.94], [9.903, 2.684, 4.316], [5.361, 1.106, 7.98], [7.89, 4.899, 10.205], [7.431, 2.216, 9.102], [6.757, 4.119, 7.098], [4.826, 4.246, 4.542], [3.483, 9.658, 3.167], [1.502, 4.176, 8.072], [0.235, 0.535, 6.304], [2.393, 4.29, 10.543], [9.787, 6.176, 5.528], [8.989, 8.674, 5.744], [8.603, 0.311, 7.093]], "Sn": [[7.174, 0.243, 8.44], [0.01, 7.711, 4.742], [1.501, 2.757, 9.575], [10.421, 0.036, 10.615], [10.153, 9.771, 7.324], [7.424, 9.927, 5.248], [2.654, 0.28, 1.823]]}}, "structure_relaxed_by_dft": {"cubic_cell_side_angstrom": 10.772, "positions_angstrom": {"Ga": [[9.057, 4.5, 0.885], [7.205, 1.632, 0.174], [8.64, 7.024, 6.941], [2.709, 3.062, 6.758], [10.517, 9.326, 2.216], [9.539, 1.672, 5.843], [3.121, 8.218, 4.336], [7.652, 9.351, 0.309], [6.615, 4.485, 3.27]], "In": [[4.452, 10.669, 6.495], [8.38, 4.059, 8.363], [4.004, 0.515, 9.668], [4.079, 3.256, 0.947], [2.364, 8.31, 7.657], [6.212, 5.875, 0.295], [8.675, 1.728, 2.864], [1.259, 5.348, 1.216], [5.468, 10.222, 2.603], [5.538, 3.161, 8.476], [7.751, 7.188, 2.974], [5.571, 5.605, 6.045], [1.702, 0.181, 4.931], [3.64, 5.588, 3.329], [10.281, 7.325, 9.637], [3.024, 8.164, 0.262], [0.057, 4.689, 6.547], [0.936, 3.19, 3.501], [3.338, 5.502, 8.94], [5.526, 8.07, 8.387], [4.933, 2.206, 4.269]], "O": [[2.584, 4.017, 2.466], [3.326, 1.561, 5.641], [7.014, 5.866, 4.445], [10.326, 5.803, 0.176], [9.775, 7.744, 2.948], [8.619, 0.518, 4.559], [2.643, 6.795, 1.735], [9.656, 5.794, 8.052], [4.534, 7.069, 4.454], [2.766, 1.841, 8.325], [10.578, 1.973, 10.03], [6.327, 9.619, 6.922], [1.81, 6.873, 4.421], [3.808, 9.622, 8.392], [8.338, 2.715, 1.076], [0.48, 9.975, 8.966], [9.589, 8.866, 0.384], [6.822, 6.863, 7.262], [6.832, 8.939, 3.626], [1.762, 7.289, 9.472], [3.937, 6.917, 7.41], [7.805, 5.315, 2.006], [1.559, 1.226, 3.18], [1.279, 9.728, 0.996], [0.568, 8.251, 6.679], [4.632, 7.092, 10.096], [0.678, 9.418, 3.898], [4.303, 1.43, 2.407], [6.838, 2.683, 3.479], [9.678, 3.037, 7.095], [4.08, 4.189, 7.299], [2.918, 9.411, 5.806], [2.565, 1.597, 0.227], [4.002, 9.989, 0.615], [5.203, 4.851, 1.931], [6.934, 7.789, 1.058], [9.93, 0.299, 1.81], [5.669, 0.265, 4.747], [4.937, 4.458, 9.984], [6.394, 9.561, 9.616], [7.049, 0.083, 1.417], [5.343, 1.878, 10.617], [1.581, 3.774, 5.424], [8.435, 0.154, 10.065], [9.01, 8.375, 8.337], [10.598, 4.023, 1.95], [9.888, 2.695, 4.319], [5.35, 1.103, 7.949], [7.869, 4.913, 10.172], [7.424, 2.213, 9.081], [6.76, 4.085, 7.065], [4.805, 4.238, 4.54], [3.476, 9.643, 3.161], [1.505, 4.187, 8.053], [0.235, 0.523, 6.304], [2.387, 4.285, 10.531], [9.75, 6.15, 5.495], [8.969, 8.654, 5.729], [8.571, 0.312, 7.066]], "Sn": [[7.156, 0.242, 8.425], [10.772, 7.688, 4.732], [1.493, 2.765, 9.548], [10.409, 0.045, 10.597], [10.126, 9.751, 7.316], [7.409, 9.916, 5.237], [2.649, 0.283, 1.818]]}}, "run_times": ["r²SCAN response to a field in our DFT code, 4 runs (96 to 101 atoms): 26 to 31 s each on one H100."]}